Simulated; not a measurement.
{"formula": "MoI3", "space_group": "P6_3/mcm", "property": "magnetic ordering temperature, exchange couplings and magnons", "method": {"name": "r²SCAN+U+rVV10 (U = 2.7 eV on Mo) fit to collinear orders' energies, with a classical Monte Carlo", "program": "The DFT code and UppASD 6.0.2", "known_error": "On oxides and fluorides with a U it was mostly too low, and came within a quarter of the measured ordering temperature for 7 of 9 in our first test but only 1 of 11 in a second, where it gave 0.1 to 2 times the measured one, and it was far too high for a ferromagnetic iodide."}, "notes": ["These values belong to the calculated collinear order, which may well not be the real one, and another order would have others.", "The couplings are from the energies of collinear orders, with the relaxed crystal held. 11 runs were made, in cells of up to 32 atoms. The k-meshes have 8 to 18 points.", "The Curie–Weiss temperature is much rougher than an ordering temperature, and can have the wrong sign where couplings compete.", "A coupling's neighbours are the number of such pairs that an atom of its first site has, on average.", "With the same couplings, quantum spins S would have mean-field and Curie–Weiss temperatures (S + 1)/S times as large as these classical ones.", "With a U the couplings and magnons may still be too strong. Classical spins order too low, which can hide that in the temperature.", "The values leave out spin–orbit coupling.", "The remaining notes are on the crystal's structure and ground state.", "r²SCAN+U+rVV10 can choose the wrong magnetic order, or give one to a crystal that really has none."], "caution": "Some of these results are doubtful; see the notes after them.", "values": {"neel_temperature_K": null, "mean_field_temperature_K": 418, "curie_weiss_temperature_K": -426, "model_keeps_the_order": true, "magnon_bandwidth_meV": 71, "fastest_magnon_speed_km_per_s": 37, "mean_spins_with_what_they_induce_μB": {"Mo": 3.0}, "chief_couplings": [{"pair": "Mo–Mo", "distance_Å": 3.41, "neighbours": 2, "spins": "opposed", "J_meV": -54.5}, {"pair": "Mo–Mo", "distance_Å": 6.81, "neighbours": 2, "spins": "parallel", "J_meV": -0.6}]}, "structure": {"cell": {"a": 7.135, "c": 6.811}, "sites": [["Mo", "2b", 0, 0, 0], ["I", "6g", 0.3168, 0, 0.25]], "relaxed_in": "r²SCAN+U+rVV10 (U = 2.7 eV on Mo)", "starting_structure": "a calculated one from the Open Quantum Materials Database"}, "ground_state": {"method": "r²SCAN+U+rVV10", "program": "dft", "energy_above_hull_meV_per_atom": 26, "magnetic_order": "antiferromagnetic"}, "notes_on_the_results": {"notes": ["They are fitted to E = −Σ J e·e over pairs of unit vectors, so a positive J favours parallel spins. There are 4 couplings, out to 7.1 Å, which take in those of longer bonds. Of the couplings, 2 are too small to tell from none, and taken as none. The fit misses the energies by 0.52 meV per spin, where those energies span 110 meV per spin.", "All of one atom's couplings add up to: Mo +108 meV. In such a sum each counts as positive where it favours this order. In the model, parallel spins lie 109 meV per spin above this order, with the structure held.", "In the model this order is stable against every small turn, so no spiral, canting or other order lies lower.", "In a classical Monte Carlo (UppASD) it orders at 12 K, against 418 K in mean field. Its couplings of over a twentieth of the strongest join the spins only into chains. The Monte Carlo's figure then rests on what little holds the order together, and on the shape of the sample that was simulated, so it isn't given as a value. Whether and where the real crystal orders would also depend on quantum fluctuations and on the anisotropy, which is left out.", "The magnons are from linear spin-wave theory without anisotropy. The long waves' speed in the slowest direction couldn't be settled.", "The remaining notes are on the crystal's structure and ground state.", "The crystal's relaxation began in space group Pmmn with 16 atoms in the primitive cell, and ended within 0.03 Å of the higher symmetry of space group P6_3/mcm.", "The crystal lies 26 meV per atom above another structure of this formula, one built by analogy with a form of CrI₃, in space group P3_112.", "A U works against bonds between atoms of Mo or W, and favours moments in their place. In this crystal, atoms of Mo or W have moments, and their polyhedra share edges or faces. Not all such neighbours really bond. But if these do, their moments, their couplings and the gap may be false, and a form with shorter bonds may be more stable.", "The gap in r²SCAN+U+rVV10 may be too narrow, but a U on Mo or W can also open a gap in a crystal that is really a metal."]}, "run_times": {"this_property": ["r²SCAN+U+rVV10 single point, 8 runs (spin-polarised): from 14 s (16 atoms, 18 k-points) to 29 s (32 atoms, 8 k-points) on 16 vCPUs, summing to 2.5 min.", "r²SCAN+U+rVV10 single point, 3 runs (16 atoms, 18 k-points, spin-polarised): 35 to 51 s each on 4 vCPUs (AMD EPYC), summing to 2.1 min.", "UppASD, classical Heisenberg Monte Carlo temperature scan with the model's ground state and spin waves (4 spins and 8 couplings per cell, supercells of some thousands of spins): 30 s on 16 vCPUs (AMD EPYC).", "Together these used 57 vCPU-minutes."]}}